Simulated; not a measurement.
{"formula": "HgCrO4", "space_group": "Cmcm", "property": "electronic permittivity and Born charges", "method": {"name": "HSE06 perturbation theory, with the ions held, on the structure from r²SCAN", "program": "dft", "known_error": "In our tests of HSE06 on 19 crystals without moments, the electronic permittivity was typically 2% from the measured one, and at worst 35% too low."}, "notes": ["The indices and the reflectance, at normal incidence, hold well below the gap and above the vibrations, and the polarisability is by Clausius and Mossotti's relation. A single permittivity is a mean over directions, and the single index and the reflectance follow from the mean electronic permittivity. The principal indices are listed lowest first, and the birefringence is their spread.", "Tensors have x along a and y in the plane of a and b, and a Born tensor is that of the atom at its site's listed position, with a row for each direction of the field. An element's sites are numbered in the structure's order.", "The structure's stability wasn't tested in HSE06.", "The values leave out spin–orbit coupling.", "The remaining notes are on the crystal's structure and ground state.", "The gap in r²SCAN is typically 20 to 30% too narrow, by our tests."], "values": {"electronic_permittivity": 4.2, "refractive_index": 2.05, "principal_refractive_indices": [1.971, 2.028, 2.146], "birefringence": 0.174, "reflectance_below_the_gap": 0.118, "electronic_polarisability_Å3_per_formula_unit": 11.1, "electronic_permittivity_tensor": [[4.6, 0, 0], [0, 4.11, 0], [0, 0, 3.89]], "born_charges_e": [{"site": "Hg", "mean": 3.04, "tensor": [[3.29, 0, 0], [0, 2.97, -0.88], [0, 0.72, 2.87]]}, {"site": "Cr", "mean": 3.92, "tensor": [[4.77, 0, 0], [0, 3.89, 0], [0, 0, 3.1]]}, {"site": "O1", "mean": -1.42, "tensor": [[-0.43, 0, 0], [0, -1.92, -1.37], [0, -1.43, -1.91]]}, {"site": "O2", "mean": -2.06, "tensor": [[-3.6, -1.7, 0], [-1.57, -1.5, 0], [0, 0, -1.08]]}]}, "structure": {"cell": {"a": 5.734, "b": 8.803, "c": 7.135}, "sites": [["Hg", "4a", 0, 0, 0], ["Cr", "4c", 0, 0.3624, 0.25], ["O", "8f", 0, 0.2583, 0.0637], ["O", "8g", 0.2403, 0.4716, 0.25]], "relaxed_in": "r²SCAN", "starting_structure": "a calculated one from the Materials Project"}, "ground_state": {"method": "r²SCAN", "program": "dft", "energy_above_hull_meV_per_atom": 0, "magnetic_order": "none"}, "run_times": {"this_property": ["HSE06 single point (12 atoms, 36 k-points): 14 s on 16 vCPUs (AMD EPYC).", "HSE06 DFPT permittivity and Born charges with their ground state (12 atoms, 36 k-points, further k-points of its own for the field's response): 56 s on 16 vCPUs (AMD EPYC).", "Together these used 19 vCPU-minutes."]}}